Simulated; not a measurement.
{"formula": "LiCaYBr6", "space_group": "P-31c", "property": "band gap", "method": {"name": "HSE06, without phonons or spin–orbit coupling, but for the values that name the coupling", "program": "dft"}, "notes": ["The change that spin–orbit coupling makes to the gap is from HSE06 made self-consistent with it."], "structure": {"cell": {"a": 6.932, "c": 12.756}, "sites": [["Li", "2c", "1/3", "2/3", 0.25], ["Ca", "2b", 0, 0, 0], ["Y", "2d", "2/3", "1/3", 0.25], ["Br", "12i", 0.0074, 0.3499, 0.127]], "relaxed_in": "r²SCAN+rVV10", "starting_structure": "a calculated one from the Alexandria database"}, "values": {"band_gap_eV": 5.21, "gap_type": "indirect", "valence_top_at": "Γ", "conduction_bottom_at": "M", "least_direct_gap_eV": 5.35, "least_direct_gap_at": "M", "band_gap_with_spin_orbit_eV": 5.08, "least_direct_gap_with_spin_orbit_eV": 5.31}, "ground_state": {"method": "r²SCAN+rVV10", "program": "dft", "energy_above_hull_meV_per_atom": 9, "band_gap_eV": 4.44, "magnetic_order": "none"}, "notes_on_the_results": {"on_the_method": {"known_error": "In our tests on ten ionic halides to which it gave 4 to 6 eV, HSE06 was 1.1 to 2.6 eV narrower than the measured band gap."}}, "run_times": {"this_property": ["HSE06 single point with band energies (18 atoms, 12 k-points, bands at 2 k-points): 36 s on 16 vCPUs (Intel Xeon).", "r²SCAN+SOC single point with band energies (18 atoms, 18 k-points, with a search for the band edges over many further k-points): 18 s on 16 vCPUs (Intel Xeon).", "HSE06+SOC single point (18 atoms, 12 k-points): 89 s on 16 vCPUs (Intel Xeon).", "r²SCAN single point, 2 runs (18 atoms): 13 s (32 k-points) and 17 s (75 k-points) on 4 vCPUs (Intel Xeon).", "r²SCAN single point with band energies (18 atoms, 32 k-points, bands at 25 k-points): 7 s on 16 vCPUs (Intel Xeon).", "r²SCAN single point with band energies (18 atoms, 32 k-points, bands at 9 k-points): 19 s on 4 vCPUs (Intel Xeon).", "Together these used 43 vCPU-minutes."]}}